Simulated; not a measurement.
{"formula": "La(CO3)F", "space_group": "P-62m", "property": "point defect", "of": {"defect": "Zr on La's site"}, "method": {"name": "r²SCAN supercell at one k-point, searched from several starting structures in PBEsol, corrected for its size, and set against HSE06's band edges", "program": "VASP 6.6.1, with our DFT code for the band edges and the permittivity, and pydefect 0.10.1 for the correction", "known_error": "Twenty donors' levels were 0.15 eV from measured ones on average, but the seven deeper than 0.1 eV were 0.4 off and the worst 1.4; formation energies were 0.5 eV off for Schottky and Frenkel pairs, nearly all in halides, and a like calculation of neutral oxygen vacancies was 0.8 eV off."}, "notes": ["Charges from +1 to −1 were calculated, in a supercell of 108 atoms whose images lie 9.8 Å apart. There, at one mean-value k-point, away from Γ, VASP relaxed eleven defect structures with PBEsol, and then, with r²SCAN, the best at each charge that the defect held. A relaxation stops, often at its first step in the second functional, once it is predicted to gain under 4 meV more in the first or 8 meV in the second, and that gain is counted. One that runs out of steps may have up to 50 meV left. The size correction (after Kumagai and Oba) uses a static permittivity of 12.6 to 13.6 by axis.", "Each charge's spin was chosen at a k-point that splits degenerate levels, and in PBEsol unless another came close there, so a higher one may be the true one. Only the nearest neighbours are listed, so longer bonds may be left out.", "The remaining notes are on the crystal's structure and ground state.", "The gap in r²SCAN is typically 20 to 30% too narrow, by our tests."], "caution": "Some of these results are doubtful; see the notes after them.", "structure": {"cell": {"a": 7.254, "c": 4.922}, "sites": [["La", "3f", 0.3271, 0, 0], ["C", "3g", 0.6015, 0, 0.5], ["O", "3g", 0.4231, 0, 0.5], ["O", "6i", 0.6853, 0, 0.2715], ["F", "1a", 0, 0, 0], ["F", "2c", "1/3", "2/3", 0]], "relaxed_in": "r²SCAN", "starting_structure": "a calculated one from the Materials Project"}, "values": {"stable_charges": null, "transition_levels": null, "formation_energy_with_fermi_level_at_valence_band_top_eV": null, "formation_energy_with_fermi_level_in_mid_gap_eV": null}, "ground_state": {"method": "r²SCAN", "program": "our DFT code", "energy_above_hull_meV_per_atom": 0, "magnetic_order": "none"}, "notes_on_the_results": {"notes": ["The band edges are HSE06's, by our DFT code, 6.8 eV apart. Aligned by the mean electrostatic potential, HSE06's valence-band top lies 0.85 eV below r²SCAN's, and its conduction-band bottom 1.06 eV above r²SCAN's, whose gap is 4.93 eV with the supercell's settings. Unless it is said below, a deep level stays put while those edges move, so its depth changes by that edge's shift.", "The defect's levels aren't settled, since at a charge of 0 the whole cell rearranged. Started from the same rearrangement, the perfect supercell falls by 0.46 eV in PBEsol, so at the search's rough settings the crystal itself isn't stable.", "The study goes on without counting those runs of the defect, so none of the numbers below is settled. The perfect crystal itself may gain by the distortion that one of the defect's states sets off. As the Fermi level rises through the gap, the defect's charge goes from +1 to 0, then −1. (+1/0) lies 4.74 eV above the valence-band top and 2.10 eV below the conduction-band bottom. (0/−1) lies 6.13 eV above the valence-band top and 0.71 eV below the conduction-band bottom.", "At a charge of +1, it has 3 F at 2.09 to 2.14 Å and 4 O at 2.15 to 2.23 Å, where La had 3 F at 2.37 to 2.44 Å and 8 O at 2.56 to 2.92 Å (of which 4 O are now 2.97 to 3.30 Å away), and lies 0.3 Å off the site, and 2 O atoms have moved 0.6 to 0.7 Å towards the defect's site. At a charge of 0, with one unpaired electron and 84% of the atoms' spin on one Zr, it has 3 F at 2.20 to 2.30 Å and 4 O at 2.24 to 2.30 Å, where La had 3 F at 2.37 to 2.44 Å and 8 O at 2.56 to 2.92 Å (of which 4 O are now 3.14 to 3.18 Å away), and lies 0.3 Å off the site. At a charge of −1, it has 4 O at 2.18 to 2.29 Å and 3 F at 2.19 to 2.31 Å, where La had 3 F at 2.37 to 2.44 Å and 8 O at 2.56 to 2.92 Å (of which 4 O are now 3.12 to 3.33 Å away), and lies 0.3 Å off the site, and 2 O atoms have moved 0.6 to 0.7 Å towards the defect's site.", "Formation energy, not settled: 1.59 eV with the Fermi level in mid-gap (−1.83 eV at the valence-band top and 2.20 eV at the conduction-band bottom), under the conditions of growth that favour the defect most, with chemical potentials, counted from the elements at 0 K, of −7.13 eV for Zr and −8.17 eV for La, in equilibrium with elemental C, solid LaF₃ from the Materials Project, solid CO₂ from the Materials Project and solid ZrO₂ from the Materials Project. Where the energy is below zero, the defect would form until it had moved the Fermi level.", "At a charge of 0 the defect can capture a hole from the valence-band top, which frees 4.74 eV. Its luminescence isn't settled, since its levels aren't, so these numbers are only for information. The atoms then move, by 2.8 amu^½ Å in mass-weighted distance, and give 1.20 eV to phonons, so the emission peaks at 3.54 eV. Of that relaxation, 0.43 eV is the correction for the cell's size, mostly for the ions' polarisation beyond it. The motion and its forces are only those within the cell. By the forces that set off that motion, the phonons' mean energy is 77 meV, and so the Huang–Rhys factor is 16. That makes the band 0.71 eV wide at half its height in the cold, and 0.75 eV at 300 K. The two states' parabolas cross 2.6 eV up, which is the classical barrier to capture without light. Any error in HSE06's gap passes into these energies.", "At a charge of 0 at least one starting structure didn't settle, or rearranged the whole cell, and is left out. Where Zr has a partly filled d or f shell, its levels are less sure, since r²SCAN misplaces such a shell. Much of the conduction-band bottom lies on La, whose 4f levels r²SCAN misplaces, so the defect's levels are less sure than usual. (0/−1) lies inside r²SCAN's own conduction band, and is in the gap only if it really stays put while that edge moves to HSE06's.", "These further numbers aren't settled. Another state at a charge of 0 isn't counted, since the whole cell rearranged. If it is counted, then by r²SCAN's own states, at +1, 0 and −1, (+1/0) lies 2.35 eV below the conduction-band bottom, and (0/−1) lies 0.47 eV below the conduction-band bottom. A rearranged cell's energy may include the 0.46 eV that the perfect supercell gains too."]}, "run_times": {"this_property": ["Our DFT code, r²SCAN single point (18 atoms, 80 k-points): 11 s on 4 vCPUs (AMD EPYC).", "Our DFT code, HSE06 single point with band energies (18 atoms, 36 k-points, bands at 2 k-points): 55 s on 16 vCPUs (AMD EPYC).", "Our DFT code, r²SCAN single point with band energies (18 atoms, 96 k-points, bands at 4 k-points): 11 s on 4 vCPUs (AMD EPYC).", "Our DFT code, r²SCAN DFPT Γ-point phonons, permittivity and Born charges with their ground state (18 atoms, 80 k-points, further k-points of its own for the field's response): 50 s on 16 vCPUs (AMD EPYC).", "pydefect, finite-size charge corrections, 13 runs: 2 to 3 s each on 4 vCPUs, summing to 33 s.", "Its runs, timed or not, include those on the perfect crystal, and any on an element, but not those behind its hull of competing phases."]}}